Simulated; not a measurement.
{"formula": "MnNi2Pt", "space_group": "I-4m2", "property": "relaxed structure and formation energy", "method": {"name": "r²SCAN", "program": "dft", "known_error": "On magnetic metals in our tests, it missed measured formation enthalpies by 0.08 eV per atom and volumes by 2% on average. Its competing phases and elements may have used any of our builds. Put on one zero, their energies agreed within 0.13 meV per atom in nine of ten, but about one magnetic run in fifty ended in another state."}, "notes": ["A learned potential took the relaxation's first steps, and DFT finished it. No distortion of lower symmetry was looked for, except any that an order of spins or orbitals brings, so the crystal may be unstable against one.", "The values with spin–orbit coupling rest on a further run, with no atom moved and the spins started along c. All the others leave it out.", "The hull is built from a list of measured and predicted phases of these elements, in the same method. Most of those were relaxed by a learned potential and then loosely by DFT, which in a few left the potential's cell as it was.", "In our tests the cohesive energies of 22 transition metals missed by 0.4 eV per atom on average, and a compound carries its elements' errors in proportion.", "The states at the Fermi level are averaged over about 0.1 eV.", "A label such as Ni1 counts that element's sites, in the structure's order.", "The formation energy is relative to antiferromagnetic δ-Mn (lower in r²SCAN than its usual form), ferromagnetic fcc Ni and fcc Pt.", "r²SCAN can give a metal moments that are too large, or that the real one lacks, and can choose the wrong order."], "caution": "Some of these results are doubtful; see the notes after them.", "structure": {"cell": {"a": 3.678, "c": 7.413}, "sites": [["Mn", "2a", 0, 0, 0], ["Ni", "2b", 0, 0, 0.5], ["Ni", "2c", 0, 0.5, 0.25], ["Pt", "2d", 0, 0.5, 0.75]], "relaxed_in": "r²SCAN", "before_relaxation": {"source": "a calculated one from the Alexandria database", "space_group": "I-4m2", "cell": {"a": 3.705, "c": 7.407}, "sites": [["Mn", "2a", 0, 0, 0], ["Ni", "2b", 0, 0, 0.5], ["Ni", "2c", 0, 0.5, 0.25], ["Pt", "2d", 0, 0.5, 0.75]]}}, "values": {"formation_energy_eV_per_atom": -0.296, "energy_above_hull_meV_per_atom": 84, "cohesive_energy_eV_per_atom": 4.85, "band_gap_eV": 0.0, "states_at_fermi_level_per_eV_per_atom": 1.16, "unenhanced_sommerfeld_coefficient_mJ_per_K2_per_mol_of_atoms": 2.72, "density_g_per_cm3": 12.17, "volume_Å3_per_atom": 12.53, "magnetic_order": "antiferromagnetic", "kind_of_order_is_decided_in_this_method": true, "net_moment_μB_per_formula_unit": 0.0, "formation_energy_with_spin_orbit_eV_per_atom": -0.294, "band_gap_with_spin_orbit_eV": 0.0, "states_at_fermi_level_with_spin_orbit_per_eV_per_atom": 1.13, "dimensions_of_bonding": 3, "is_polar": false, "nearest_neighbours_Å": {"Mn–Ni": 2.6, "Ni–Pt": 2.6}, "neighbours": {"Mn": "8 Ni (4 at 2.60 and 4 at 2.61 Å) and 4 Pt at 2.61 Å [cuboctahedron]", "Ni1": "4 Mn at 2.60 Å, 4 Ni at 2.61 Å and 4 Pt at 2.61 Å [cuboctahedron]", "Ni2": "4 Pt at 2.60 Å, 4 Mn at 2.61 Å and 4 Ni at 2.61 Å [cuboctahedron]", "Pt": "8 Ni (4 at 2.60 and 4 at 2.61 Å) and 4 Mn at 2.61 Å [cuboctahedron]"}, "shortest_distances_of_other_pairs_Å": {"Mn–Mn": 3.68, "Pt–Pt": 3.68}, "lowest_mixture_of_other_formulas": [{"formula": "MnPt", "space_group": "P4/mmm", "share_of_atoms": 0.5, "formation_energy_eV_per_atom": -0.76, "structure_is_from": "the Materials Project"}, {"formula": "Ni", "share_of_atoms": 0.5}], "energy_above_that_mixture_meV_per_atom": 84}, "notes_on_the_results": {"notes": ["Another structure of this formula, one from OQMD in space group P4/mmm, lies 62 meV per atom below the crystal. That structure has a formation energy of −0.358 eV per atom and 12.6 Å³ per atom, and is listed with 4 atoms in its primitive cell. On its own mesh of k-points, that structure's gap is zero in r²SCAN."]}, "run_times": {"relaxation_and_ground_state": ["The learned potential PET-OMat, first guess at the structure, which DFT may not use (4 atoms): 8 s on 4 vCPUs (Intel Xeon).", "r²SCAN single point, 11 runs (spin-polarised): from 9 s (4 atoms, 200 k-points) to 57 s (16 atoms, 147 k-points, light settings) on 4 vCPUs, summing to 4.8 min.", "r²SCAN single point, 2 runs (16 atoms, spin-polarised, light settings): 18 s (216 k-points) and 29 s (256 k-points) on 16 vCPUs (AMD EPYC).", "r²SCAN relaxation (4 atoms, 800 k-points, spin-polarised, 6 steps): 27 s on 4 vCPUs (Intel Xeon).", "r²SCAN relaxation, 2 runs (spin-polarised, 5 steps): 11 s (8 atoms, 384 k-points) and 20 s (4 atoms, 4,500 k-points) on 16 vCPUs (AMD EPYC).", "r²SCAN single point with band energies (8 atoms, 968 k-points, bands at 205 k-points, spin-polarised): 23 s on 16 vCPUs (AMD EPYC).", "r²SCAN single point with density of states (8 atoms, 216 k-points, 1,728-point k-mesh for the density of states, spin-polarised): 9 s on 16 vCPUs (AMD EPYC).", "r²SCAN+SOC single point with density of states (8 atoms, 216 k-points, 1,728-point k-mesh for the density of states): 21 s on 16 vCPUs (AMD EPYC).", "Together these used 57 vCPU-minutes."]}}